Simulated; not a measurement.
{"formula": "NaCl", "space_group": "Fm-3m", "property": "a U for most anions' p and metals' d shells, and the gap", "method": {"name": "ACBN0, starting from the crystal as relaxed in r²SCAN", "program": "Octopus 16.4; Quantum ESPRESSO 7.5", "run_in": "PBEsol+U by ACBN0", "as_run": ["Octopus calculated a U, less its J, for each shell below, from its own orbitals and occupations by ACBN0, self-consistently in PBEsol, without spin or spin–orbit coupling and with no atom moved."], "by_quantity": ["band gap: PBEsol with ACBN0's U's"], "in_general": "ACBN0 gives most anions' p shells and most metals' filled or filling d shells a U, from their Hartree–Fock energy, self-consistently in PBEsol without spin–orbit coupling. Its orbitals aren't orthogonalised, which can change gaps by 1 eV. A magnet starts from its ground state's order, and its orbitals' states aren't searched. On 67 crystals, four magnetic, our tests missed measured gaps by 0.5 eV on average, and by up to 2.4. Octopus calculates the U's and the bands, and Quantum ESPRESSO checks the gap with the same U's. Our own scripts read the gaps from them."}, "notes": ["Octopus calculated a U, less its J, for each shell below, from its own orbitals and occupations by ACBN0, self-consistently in PBEsol, without spin or spin–orbit coupling and with no atom moved.", "Hubbard U: Cl 3p 7.61 eV. No other shell gets one. A state counts towards a U by its share on that shell, so the U is smaller, often by half, where the shell's band mixes with another.", "The band edges were sought on the k-mesh, and at the ground state's own edges and nearest valleys."], "values": {"band_gap_by_ACBN0_in_eV": 8.14, "mean_U_of_the_most_electronegative_anion's_p_shell_by_ACBN0_in_eV": 7.6}, "structure": {"cell": {"a": 5.606}, "sites": [["Na", "4a", 0, 0, 0], ["Cl", "4b", 0.5, 0.5, 0.5]], "relaxed_in": "r²SCAN", "starting_structure": "a measured one from the Crystallography Open Database"}, "notes_on_the_results": {"notes": ["Band gap: those U's give 8.14 eV (Quantum ESPRESSO, which checks it, gives 8.17 eV). It is direct. In plain PBEsol, on the same structure, the gap is 5.00 eV."]}, "run_times": {"this_calculation": ["Octopus, PBEsol ACBN0 self-consistent DFT+U ground state with a second run without U (2 atoms, 4×4×4 k-mesh, 24×24×24 real-space grid): 32 s on 16 vCPUs (AMD EPYC)."]}}